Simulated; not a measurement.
{"formula": "Ca2Rh3P2", "space_group": "C2/m", "property": "orbital make-up of the electronic states", "method": {"name": "r²SCAN, with Löwdin's projections of the states", "program": "our DFT code", "known_error": "In our tests on 61 crystals, our DFT code and VASP agreed within 0.05 eV on a centre and 1 point on a share nine times in ten, but another choice of orbitals often changes a share by 10 to 60% of itself, and typically moves a centre by 0.1 eV, or by 0.3 for an early metal's d and 0.7 for a metal's p."}, "notes": ["Our DFT code projects the states on free atoms' orbitals, made orthogonal by Löwdin's method, and our own script averages over energy, so counts and shares are approximate.", "A shell's centre is the mean energy of the middle 80% of its filled states, over all its element's atoms, and its marks are the means around their 10% and 90% points. Its count includes its share of the bonds, so a formally empty shell has one too.", "Energies are from the Fermi level, and states are counted down to −12 eV, or −17 for P 3p. A shell may have gaps between its marks, so its centre is a mean and needn't be a level. Weight in a distant band can pull a mark far out, and the centre too.", "Densities of states are of both spins, and are converged to about 5%, except beside narrow peaks and in dips. Those at the Fermi level are averaged over about 0.1 eV, so beside a steep edge they take in its tail.", "The rest of the states lies in shells that aren't named, such as most elements' outer s, or in no orbital, as between the atoms. Most metals' empty p shells aren't projected on, so their neighbours' counts and shares take in part of that weight.", "The empty d shell of Ca is projected on for the shares, and not for the counts.", "The d shell of Ca is wide enough to take in part of the neighbours' states, so its weight at the Fermi level can be too high."], "structure": {"cell": {"a": 10.427, "b": 3.685, "c": 7.013, "beta": 114.84}, "sites": [["Ca", "4i", 0.3691, 0, 0.2277], ["Rh", "2a", 0, 0, 0], ["Rh", "4i", 0.1429, 0, 0.4272], ["P", "4i", 0.3531, 0, 0.7681]], "relaxed_in": "r²SCAN", "starting_structure": "a calculated one from the Alexandria database"}, "values": {"filled_shells": {"Rh 4d": {"electrons_per_atom": 8.5, "centre_eV": -2.66, "lower_mark_eV": -5.3, "upper_mark_eV": -0.9}, "P 3p": {"electrons_per_atom": 3.8, "centre_eV": -4.53, "lower_mark_eV": -6.3, "upper_mark_eV": -1.1}}, "states_at_the_fermi_level_per_eV_per_atom": 0.54, "mean_states_per_eV_per_atom_in_ranges_from_the_fermi_level": {"−1.5 to 0 eV": 0.75, "−0.3 to 0 eV": 0.53, "0 to 0.3 eV": 0.4, "0 to 1.5 eV": 0.46}, "shares_at_the_fermi_level_percent": {"Rh 4d": 55, "P 3p": 21, "Ca 3d": 13, "the rest": 11}, "states_at_the_fermi_level_per_eV_per_atom_of_its_element": {"Ca 3d": 0.25, "Rh 4d": 0.69, "P 3p": 0.4}}, "ground_state": {"method": "r²SCAN", "program": "our DFT code", "energy_above_hull_meV_per_atom": 103, "magnetic_order": "none"}, "notes_on_the_results": {"notes": ["Within 1.5 eV of the Fermi level the density of states, per eV and atom and averaged over about 0.1 eV, is highest (1.08) at −1.25 eV. Within 1.5 eV of the Fermi level it is lowest (0.33) at +0.30 eV."]}, "run_times": {"this_property": ["Our DFT code, r²SCAN single point with density of states, 2 runs (7 atoms, 11×11×11 k-mesh, 20×20×20 k-mesh for the density of states): 90 s to 2.0 min each on 16 vCPUs (Intel Xeon).", "Of these, the runs added for the analysis of the shells (methods run: r²SCAN) used 32 vCPU-minutes.", "Of these, the runs added for the analysis of the Fermi level (methods run: r²SCAN) used 24 vCPU-minutes.", "A calculation may also rest on runs that weren't added for it."]}}